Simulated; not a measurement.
{"material": "amorphous Si₆₈H₁₃N₁₂B₇ at 2.071 g/cm³", "family": "covalent amorphous films", "design": {"base": "Si", "second": "H", "second_percent": 13, "third": "B", "third_percent": 7, "fourth": "N", "fourth_percent": 12, "packing": 87}, "nominal_atomic_percent": {"B": 7.0, "H": 13.0, "N": 12.0, "Si": 68.0}, "method": "One cell of this glass, which learned potentials quenched from the melt and DFT then relaxed. One cell's values scatter about the glass's. Springs hindered gas molecules from forming while it was hot, and where there is Si they also hinder any O from bonding to C or H. The density is an input. So fast a quench leaves far more dangling bonds than a real film has, and the composition may really crystallise or unmix. VASP then calculated the cells in r²SCAN+rVV10 at one k-point, without spin. A cell counts as relaxed if no force is over 0.15 eV/Å. A learned potential proposes how the ions follow a strain or a field, and directions in which it slides are pinned. That can leave one cell's modulus a fifth too high. The moduli are Voigt's averages, an upper bound. Neighbours are counted within 0.4 Å of the sum of their covalent radii but not across four-membered rings, and their means are over the atoms other than hydrogen. The mean bond length averages each kind of bond's median, and leaves out bonds to hydrogen. The formation energy is from the elements' crystals and molecules, whose runs had their own cutoff and k-meshes, with no correction. The electrons' responses are plain r²SCAN's. The spectrum is of independent electrons on a finer mesh, with the empty bands raised by HSE06's shift. The index is at 633 nm, from ε∞ in a finite field, with that spectrum's dispersion. A defect's absorption can pull a cell's index below √ε∞.", "check_against_measurements": {"summary": "Against measurements on deposited films, at their measured densities, this method's mean error, and its root-mean-square error in a change, were: Young's modulus 15% high and 31% (9 cases, and 4 with no value); index 31% high and 76% (10 cases, and 7 with no value); dielectric constant κ 4% low and 23% (13 cases, and 1 with no value). Over amorphous materials of all sorts, they were 1% high and 2% for 50 bond lengths, and 1% high and 13% for 53 coordination numbers. The index did no better than predicting no change. No formation energy or thermal conductivity was compared.", "properties": {"Young's modulus": {"bar": "missed, with an error in a change of 31%, against a bar of 22% and 143% for predicting no change", "least_change_taken_as_resolved": "37%"}, "dielectric constant κ": {"bar": "missed, with an error in a change of 23%, against a bar of 15% and 40% for predicting no change", "least_change_taken_as_resolved": "27%"}, "mean bond length": {"bar": "missed, with an error in a change of 2.7% among films, against a bar of 2% and 22% for predicting no change", "least_change_taken_as_resolved": "4%"}, "mean coordination number": {"bar": "missed, with an error in a change of 13% (15% among films), against a bar of 10% and 69% for predicting no change", "least_change_taken_as_resolved": "17%"}}, "failed": {"refractive index": "an error in a change of 76%, against a bar of 3.5% and 18% for predicting no change"}}, "atoms_in_the_cell": {"B": 8, "H": 15, "N": 13, "Si": 76}, "density_g_per_cm3": 2.071, "youngs_modulus_gpa": 92.132, "mean_coordination": 3.835, "mean_bond_length_angstrom": 2.205, "formation_energy_ev_per_atom": 0.076, "pressure_gpa": -1.283, "static_dielectric_constant": 11.708, "refractive_index": 3.655, "bulk_modulus_gpa": 55.972, "shear_modulus_gpa": 37.585, "electronic_dielectric_constant": 10.111, "hse06_gap_between_levels_at_gamma_ev": 0.915, "failures": [], "structure_from_the_learned_potential": {"cubic_cell_side_angstrom": 12.47, "positions_angstrom": {"B": [[7.804, 5.625, 3.721], [4.392, 4.645, 10.285], [0.654, 11.012, 11.597], [3.722, 0.597, 7.38], [8.678, 5.762, 9.933], [3.324, 8.211, 6.238], [3.056, 0.293, 11.102], [5.52, 4.856, 12.414]], "H": [[7.921, 4.486, 3.338], [4.292, 7.605, 6.576], [5.197, 2.452, 3.225], [10.475, 1.313, 0.102], [3.149, 11.051, 2.991], [8.522, 0.961, 1.783], [1.894, 0.854, 11.159], [9.389, 4.797, 9.82], [6.802, 0.164, 12.4], [4.648, 0.05, 1.112], [7.634, 5.585, 10.576], [3.054, 6.047, 2.719], [9.594, 2.221, 3.516], [5.31, 9.74, 1.27], [4.818, 1.391, 5.006]], "N": [[4.775, 0.785, 8.296], [10.366, 4.719, 5.354], [3.333, 8.329, 4.802], [9.402, 2.864, 7.725], [6.836, 5.317, 0.26], [10.034, 9.72, 1.025], [8.614, 5.452, 6.89], [4.399, 5.323, 0.716], [4.784, 4.742, 8.92], [11.986, 11.294, 12.129], [2.494, 8.61, 7.338], [3.163, 5.296, 10.706], [5.274, 4.012, 11.264]], "Si": [[4.896, 4.8, 6.024], [11.293, 7.162, 11.799], [10.951, 0.012, 9.458], [3.609, 8.971, 10.636], [0.035, 7.338, 5.109], [7.955, 11.981, 11.719], [1.876, 5.699, 9.574], [0.787, 2.542, 4.872], [0.322, 2.34, 7.116], [0.74, 11.433, 8.838], [2.826, 8.006, 0.304], [2.856, 7.665, 8.798], [6.458, 9.085, 5.942], [6.149, 4.17, 7.945], [2.555, 11.858, 4.101], [3.987, 1.074, 0.253], [9.748, 0.962, 11.325], [9.951, 12.236, 6.426], [2.072, 2.142, 10.025], [5.68, 2.335, 11.407], [2.868, 5.619, 12.407], [7.597, 8.408, 11.459], [12.248, 5.447, 10.482], [1.034, 10.375, 5.118], [9.073, 9.088, 2.381], [8.4, 10.047, 0.416], [9.352, 0.84, 3.013], [11.386, 11.182, 4.863], [4.317, 5.291, 2.457], [9.421, 10.991, 8.416], [6.859, 7.04, 0.749], [1.783, 8.483, 3.994], [8.738, 8.312, 5.909], [0.222, 7.156, 2.746], [5.849, 5.948, 4.142], [1.284, 5.393, 5.427], [7.287, 11.241, 9.555], [4.993, 8.155, 4.15], [11.585, 10.458, 1.087], [0.167, 3.184, 11.164], [11.496, 12.228, 2.786], [8.296, 4.74, 11.915], [1.113, 4.529, 7.613], [9.447, 7.597, 10.237], [9.469, 9.957, 4.457], [2.398, 2.204, 1.613], [4.29, 0.095, 5.513], [4.445, 6.174, 7.904], [1.188, 3.997, 0.663], [6.371, 11.532, 5.938], [6.004, 9.215, 9.928], [7.631, 5.941, 8.193], [10.091, 5.757, 0.817], [0.396, 8.446, 0.813], [6.513, 0.355, 8.001], [11.804, 4.373, 4.429], [3.887, 3.147, 3.077], [9.963, 4.415, 7.071], [2.915, 3.754, 5.076], [4.304, 1.328, 9.9], [8.021, 2.563, 10.882], [1.074, 0.959, 3.132], [10.639, 1.596, 7.695], [11.643, 5.634, 8.239], [0.998, 9.542, 7.304], [8.982, 5.922, 5.261], [6.202, 7.823, 7.997], [11.772, 7.879, 7.332], [11.995, 4.967, 2.123], [7.779, 2.482, 8.46], [2.32, 10.966, 10.589], [1.809, 0.882, 8.063], [4.903, 8.356, 1.679], [9.721, 8.707, 8.073], [8.575, 6.825, 2.285], [8.358, 12.003, 4.736]]}}, "structure_relaxed_by_dft": {"cubic_cell_side_angstrom": 12.47, "positions_angstrom": {"B": [[7.823, 5.6, 3.744], [4.39, 4.653, 10.274], [0.612, 10.981, 11.568], [3.716, 0.587, 7.326], [8.642, 5.739, 10.056], [3.348, 8.262, 6.372], [3.071, 0.299, 11.048], [5.553, 4.856, 12.395]], "H": [[7.931, 4.459, 3.347], [4.423, 7.964, 6.786], [5.281, 2.4, 3.147], [10.47, 1.199, 0.176], [3.005, 11.094, 2.89], [8.52, 0.867, 1.745], [1.88, 0.832, 11.111], [9.214, 4.778, 9.603], [6.786, 0.157, 12.361], [4.655, 0.021, 1.113], [7.455, 5.534, 10.305], [3.066, 5.979, 2.72], [9.543, 2.257, 3.428], [5.279, 9.778, 1.316], [4.736, 1.362, 4.932]], "N": [[4.774, 0.808, 8.243], [10.345, 4.726, 5.39], [3.335, 8.207, 4.927], [9.407, 2.87, 7.73], [6.866, 5.324, 0.238], [10.017, 9.741, 1.05], [8.637, 5.493, 6.967], [4.436, 5.317, 0.708], [4.751, 4.758, 8.9], [11.91, 11.258, 12.049], [2.43, 8.617, 7.422], [3.175, 5.32, 10.725], [5.3, 4.032, 11.228]], "Si": [[4.947, 4.91, 6.038], [11.28, 7.151, 11.809], [10.937, 0.018, 9.473], [3.6, 8.991, 10.647], [12.298, 7.098, 5.072], [7.951, 11.977, 11.697], [1.852, 5.716, 9.639], [0.865, 2.744, 4.904], [0.341, 2.404, 7.124], [0.711, 11.445, 8.811], [2.842, 7.996, 0.315], [2.832, 7.657, 8.855], [6.504, 9.082, 5.935], [6.158, 4.195, 7.969], [2.485, 11.811, 4.101], [4.002, 1.029, 0.222], [9.766, 0.945, 11.364], [10.004, 12.234, 6.403], [2.072, 2.137, 10.027], [5.688, 2.341, 11.366], [2.886, 5.61, 12.428], [7.566, 8.417, 11.486], [12.228, 5.39, 10.519], [0.993, 10.248, 5.075], [9.039, 9.093, 2.39], [8.378, 10.067, 0.43], [9.343, 0.843, 2.986], [11.384, 11.149, 4.804], [4.351, 5.249, 2.446], [9.437, 10.989, 8.39], [6.871, 7.03, 0.771], [1.757, 8.21, 4.181], [8.772, 8.323, 5.894], [0.434, 7.107, 2.627], [5.873, 5.96, 4.098], [1.509, 5.429, 5.488], [7.283, 11.269, 9.527], [5.003, 8.142, 4.208], [11.556, 10.498, 1.064], [0.075, 3.082, 11.177], [11.505, 12.278, 2.77], [8.35, 4.77, 11.886], [1.159, 4.575, 7.666], [9.408, 7.588, 10.265], [9.443, 9.986, 4.446], [2.436, 2.178, 1.602], [4.27, 0.046, 5.464], [4.469, 6.246, 7.941], [1.216, 3.957, 0.622], [6.381, 11.541, 5.933], [6.006, 9.246, 9.931], [7.629, 5.954, 8.266], [10.094, 5.762, 0.864], [0.403, 8.478, 0.758], [6.515, 0.379, 7.984], [11.783, 4.629, 4.441], [3.97, 3.099, 3.042], [9.965, 4.427, 7.116], [3.083, 3.743, 5.068], [4.275, 1.348, 9.845], [8.057, 2.565, 10.921], [1.059, 1.048, 3.173], [10.666, 1.606, 7.702], [11.647, 5.613, 8.269], [0.923, 9.516, 7.3], [8.938, 5.929, 5.311], [6.267, 7.854, 8.017], [11.72, 7.815, 7.331], [12.027, 4.95, 2.074], [7.791, 2.487, 8.482], [2.294, 10.977, 10.591], [1.807, 0.881, 8.028], [4.92, 8.378, 1.72], [9.695, 8.692, 8.089], [8.589, 6.822, 2.315], [8.36, 12.047, 4.741]]}}, "run_times": ["melt and quenches on learned NEPs in LAMMPS, and an anneal on PET-MAD-S 1.6, 6 runs (108 to 112 atoms): 5,377 to 7,640 s each on 4 vCPUs (AMD EPYC).", "r²SCAN+rVV10 relaxation in VASP, 6 runs (108 to 112 atoms): 650 to 1,314 s each on 16 vCPUs (AMD EPYC).", "r²SCAN response to a field in VASP, 4 runs (108 to 112 atoms): 1,835 to 3,854 s each on 16 vCPUs (AMD EPYC, Intel Xeon).", "r²SCAN+rVV10 force constants in VASP, 4 runs (108 to 112 atoms): 859 to 1,162 s each on 16 vCPUs (AMD EPYC).", "r²SCAN+rVV10 elastic constants in VASP, 6 runs (108 to 112 atoms): 1,097 to 1,935 s each on 16 vCPUs (AMD EPYC).", "HSE06 levels in VASP, 4 runs (108 to 112 atoms): 122 to 246 s each on 16 vCPUs (AMD EPYC, Intel Xeon).", "r²SCAN optical spectrum in VASP, 4 runs (108 to 112 atoms): 466 to 1,139 s each on 16 vCPUs (AMD EPYC, Intel Xeon).", "r²SCAN response to a field in VASP (again, by damped steps, as the Born charges had missed their sum rule), 2 runs (108 to 112 atoms): 3,956 to 5,017 s each on 16 vCPUs (AMD EPYC, Intel Xeon)."]}